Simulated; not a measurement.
{"material": "amorphous Al₅₅B₄₅ oxynitride with 21% N", "family": "silicate glasses and oxynitrides", "design": {"base": "B", "second": "Al", "second_percent": 55, "third": null, "third_percent": 0, "fourth": null, "fourth_percent": 0, "nitrogen": 21}, "nominal_atomic_percent": {"Al": 23.33, "B": 19.09, "N": 12.09, "O": 45.49}, "method": "One cell of this glass, which learned potentials quenched from the melt and DFT then relaxed. One cell's values scatter about the glass's. Springs kept the hot anions from pairing. So fast a quench leaves more disorder than a real glass has, and the composition may really crystallise or unmix. VASP then calculated the cells in r²SCAN+rVV10 at one k-point, without spin. A cell counts as relaxed if no force is over 0.15 eV/Å. A learned potential proposes how the ions follow a strain or a field, and directions in which it slides are pinned. That can leave one cell's modulus a fifth too high. The moduli are Voigt's averages, an upper bound. Neighbours are counted within 1.32 times the cation's usual distance to its three nearest anions, and their means are over the cations. The mean bond length averages each kind of bond's median. The formation energy is from the elements' crystals and molecules, whose runs had their own cutoff and k-meshes, with no correction. The electrons' responses are plain r²SCAN's. The spectrum is of independent electrons on a finer mesh, with the empty bands raised by HSE06's shift. Tauc's line is fitted where α is 30,000 to 200,000 per cm, and no gap is given where it ends well below the cells' lowest transitions. The index is at 633 nm, from ε∞ in a finite field, with that spectrum's dispersion.", "check_against_measurements": {"summary": "Against measurements on dense films and bulk glasses of oxides and oxynitrides, this method's mean error, and its root-mean-square error in a change, were: density 1% low and 5% (45 cases); Young's modulus 18% low and 21% (29 cases); index 1% high and 3% (34 cases); dielectric constant κ 3% low and 37% (76 cases); Tauc gap 13% low and 23% (31 cases, and 1 with no value). Over amorphous materials of all sorts, they were 1% high and 2% for 50 bond lengths, and 1% high and 13% for 53 coordination numbers. No formation energy or thermal conductivity was compared.", "properties": {"density": {"bar": "met", "least_change_taken_as_resolved": "12%"}, "Young's modulus": {"bar": "missed, with an error in a change of 21% (23% among films), against a bar of 11% and 64% for predicting no change", "least_change_taken_as_resolved": "26%"}, "refractive index": {"bar": "missed, with an error in a change of 4.1% among films, against a bar of 3.5% and 19% for predicting no change", "least_change_taken_as_resolved": "7%"}, "dielectric constant κ": {"bar": "missed, with an error in a change of 37% (45% among films), against a bar of 15% and 90% for predicting no change", "least_change_taken_as_resolved": "57%"}, "Tauc gap": {"bar": "missed, with an error in a change of 23%, against a bar of 9% and 39% for predicting no change", "least_change_taken_as_resolved": "26%"}, "mean bond length": {"bar": "missed, with an error in a change of 2.7% among films, against a bar of 2% and 22% for predicting no change", "least_change_taken_as_resolved": "4%"}, "mean coordination number": {"bar": "missed, with an error in a change of 13% (15% among films), against a bar of 10% and 69% for predicting no change", "least_change_taken_as_resolved": "17%"}}}, "atoms_in_the_cell": {"Al": 23, "B": 19, "N": 12, "O": 45}, "density_g_per_cm3": 2.747, "youngs_modulus_gpa": 133.292, "mean_coordination": 3.905, "mean_bond_length_angstrom": 1.678, "formation_energy_ev_per_atom": -2.48, "static_dielectric_constant": 7.249, "refractive_index": 1.702, "tauc_gap_ev": 5.934, "bulk_modulus_gpa": 99.317, "shear_modulus_gpa": 52.217, "electronic_dielectric_constant": 2.846, "hse06_gap_between_levels_at_gamma_ev": 5.477, "failures": [], "structure_from_the_learned_potential": {"cubic_cell_side_angstrom": 10.16, "positions_angstrom": {"Al": [[1.657, 5.894, 4.229], [2.752, 0.247, 9.772], [2.444, 0.391, 6.732], [7.538, 0.023, 9.783], [4.459, 6.655, 1.383], [3.035, 7.909, 8.908], [7.292, 8.052, 4.897], [7.516, 8.455, 7.565], [6.66, 5.189, 6.994], [4.507, 8.266, 6.521], [0.188, 9.86, 8.989], [4.76, 0.413, 2.0], [9.708, 1.127, 1.884], [7.048, 0.77, 3.852], [6.608, 8.198, 1.921], [4.085, 5.404, 7.162], [8.741, 5.506, 4.152], [6.155, 5.778, 9.726], [9.052, 5.906, 1.103], [8.865, 2.782, 8.176], [5.405, 5.704, 4.078], [7.849, 3.372, 2.855], [2.152, 2.745, 8.226]], "B": [[5.118, 1.544, 4.893], [1.632, 6.742, 6.932], [8.454, 5.99, 8.713], [0.863, 0.227, 4.15], [2.883, 4.144, 3.221], [8.926, 8.693, 1.292], [1.724, 6.569, 1.239], [3.351, 9.981, 4.322], [9.947, 0.959, 6.245], [0.668, 6.23, 9.154], [8.477, 3.172, 5.912], [3.336, 2.9, 6.138], [4.355, 8.155, 3.628], [7.22, 2.594, 0.141], [5.498, 8.851, 9.981], [2.992, 2.584, 1.103], [5.917, 4.157, 1.764], [0.747, 2.461, 10.151], [9.883, 7.426, 5.763]], "N": [[6.109, 9.791, 0.973], [3.832, 9.392, 3.109], [5.257, 7.254, 2.926], [7.962, 5.391, 9.86], [6.771, 3.156, 1.242], [5.72, 7.409, 0.268], [9.141, 2.081, 6.517], [7.753, 1.878, 9.328], [0.596, 6.209, 0.395], [8.407, 7.556, 1.713], [10.105, 6.434, 4.785], [9.128, 9.909, 0.764]], "O": [[0.833, 0.44, 2.847], [2.933, 6.848, 0.552], [8.311, 1.644, 2.952], [2.193, 2.156, 6.245], [1.841, 6.479, 8.348], [5.169, 5.002, 0.99], [1.677, 4.152, 3.815], [4.07, 9.147, 9.778], [3.02, 1.213, 8.31], [5.405, 1.412, 3.333], [0.729, 7.714, 6.671], [9.757, 6.058, 8.314], [4.154, 0.412, 5.288], [7.151, 9.189, 3.587], [3.273, 3.241, 2.236], [2.034, 9.983, 4.828], [8.791, 4.858, 2.507], [3.109, 9.011, 7.239], [1.699, 6.638, 2.582], [4.271, 7.024, 7.825], [6.256, 8.481, 6.271], [0.611, 0.378, 7.233], [7.964, 3.987, 6.998], [3.72, 5.184, 3.578], [5.323, 5.367, 5.86], [6.18, 4.331, 3.111], [8.723, 9.391, 8.473], [8.38, 3.749, 4.668], [6.351, 9.186, 8.801], [1.639, 8.961, 9.402], [0.395, 3.052, 8.783], [7.222, 6.323, 4.556], [1.03, 1.049, 9.923], [7.536, 6.592, 7.771], [6.439, 1.398, 5.373], [2.224, 3.094, 0.041], [3.275, 3.823, 7.259], [5.537, 4.878, 8.322], [10.077, 2.648, 1.069], [8.703, 8.164, 5.966], [2.385, 6.026, 6.067], [4.396, 2.759, 5.331], [4.041, 7.763, 4.907], [9.946, 0.444, 4.963], [3.517, 1.292, 0.959]]}}, "structure_relaxed_by_dft": {"cubic_cell_side_angstrom": 10.119, "positions_angstrom": {"Al": [[1.69, 5.878, 4.209], [2.759, 0.258, 9.734], [2.444, 0.395, 6.701], [7.515, 0.02, 9.734], [4.439, 6.638, 1.361], [3.025, 7.88, 8.893], [7.266, 7.992, 4.869], [7.487, 8.425, 7.52], [6.624, 5.176, 6.945], [4.48, 8.237, 6.5], [0.191, 9.833, 8.969], [4.771, 0.429, 1.992], [9.683, 1.145, 1.878], [7.053, 0.747, 3.857], [6.589, 8.159, 1.911], [4.056, 5.393, 7.143], [8.727, 5.454, 4.138], [6.126, 5.743, 9.679], [9.016, 5.861, 1.092], [8.824, 2.806, 8.151], [5.364, 5.66, 4.064], [7.78, 3.347, 2.836], [2.14, 2.748, 8.194]], "B": [[5.126, 1.533, 4.904], [1.631, 6.728, 6.895], [8.42, 5.942, 8.669], [0.864, 0.229, 4.138], [2.834, 4.104, 3.243], [8.916, 8.657, 1.279], [1.725, 6.548, 1.214], [3.349, 9.93, 4.312], [9.902, 0.941, 6.23], [0.675, 6.185, 9.105], [8.425, 3.127, 5.88], [3.334, 2.894, 6.12], [4.318, 8.13, 3.603], [7.143, 2.576, 0.123], [5.491, 8.819, 9.936], [2.998, 2.586, 1.106], [5.827, 4.104, 1.757], [0.751, 2.486, 10.118], [9.856, 7.412, 5.721]], "N": [[6.112, 9.757, 0.967], [3.826, 9.378, 3.084], [5.222, 7.21, 2.923], [7.93, 5.33, 9.811], [6.671, 3.097, 1.24], [5.713, 7.378, 0.262], [9.101, 2.062, 6.504], [7.717, 1.873, 9.282], [0.599, 6.165, 0.387], [8.383, 7.519, 1.696], [10.084, 6.422, 4.746], [9.115, 9.878, 0.762]], "O": [[0.859, 0.476, 2.837], [2.93, 6.843, 0.505], [8.276, 1.631, 2.925], [2.186, 2.155, 6.199], [1.842, 6.451, 8.308], [5.11, 4.98, 0.98], [1.609, 4.123, 3.8], [4.06, 9.122, 9.749], [3.023, 1.224, 8.272], [5.415, 1.411, 3.346], [0.74, 7.71, 6.636], [9.724, 6.008, 8.259], [4.141, 0.419, 5.287], [7.132, 9.134, 3.568], [3.254, 3.212, 2.262], [2.029, 9.936, 4.82], [8.731, 4.824, 2.488], [3.088, 8.976, 7.23], [1.748, 6.62, 2.558], [4.26, 7.006, 7.811], [6.219, 8.425, 6.225], [0.622, 0.382, 7.216], [7.911, 3.963, 6.959], [3.656, 5.148, 3.641], [5.279, 5.37, 5.834], [6.112, 4.295, 3.101], [8.7, 9.341, 8.442], [8.333, 3.707, 4.634], [6.323, 9.165, 8.738], [1.637, 8.937, 9.392], [0.398, 3.077, 8.743], [7.198, 6.264, 4.539], [1.039, 1.074, 9.889], [7.492, 6.566, 7.746], [6.453, 1.359, 5.392], [2.237, 3.112, 0.048], [3.254, 3.819, 7.241], [5.506, 4.849, 8.28], [10.033, 2.674, 1.073], [8.666, 8.137, 5.938], [2.384, 6.002, 6.037], [4.422, 2.758, 5.341], [3.967, 7.782, 4.89], [9.893, 0.423, 4.944], [3.535, 1.303, 0.946]]}}, "run_times": ["melt and quench on the learned potential PET-MAD-S 1.6 (with VASP's single points, to correct its pressure), 6 runs (99 atoms): 3,147 to 8,030 s each on 4 vCPUs (AMD EPYC, Intel Xeon).", "r²SCAN+rVV10 relaxation in VASP, 6 runs (99 atoms): 246 to 1,163 s each on 16 vCPUs (AMD EPYC).", "r²SCAN response to a field in VASP, 4 runs (99 atoms): 696 to 926 s each on 16 vCPUs (AMD EPYC).", "r²SCAN+rVV10 force constants in VASP, 4 runs (99 atoms): 444 to 680 s each on 16 vCPUs (AMD EPYC).", "r²SCAN+rVV10 elastic constants in VASP, 5 runs (99 atoms): 551 to 882 s each on 16 vCPUs (AMD EPYC, Intel Xeon).", "HSE06 levels in VASP, 4 runs (99 atoms): 90 to 156 s each on 16 vCPUs (AMD EPYC).", "r²SCAN optical spectrum in VASP, 4 runs (99 atoms): 319 to 398 s each on 16 vCPUs (AMD EPYC).", "r²SCAN+rVV10 elastic constants in VASP, with no result: 574 s on 16 vCPUs (AMD EPYC).", "r²SCAN response to a field in VASP (again, by damped steps, as the Born charges had missed their sum rule) (99 atoms): 897 s on 16 vCPUs (AMD EPYC)."]}